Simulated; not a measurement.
{"material": "amorphous Lu₀.₆Hf₀.₄O₁.₇ on GaN", "family": "amorphous insulators on GaN and silicon carbide", "design": {"channel": "GaN", "host": "Lu", "guest": "Hf", "share": 0.4, "nitrogen": 0}, "what": "one periodic stack of amorphous Lu₀.₆Hf₀.₄O₁.₇ and GaN(0001), with two interfaces", "formula": "Ga120Hf16Lu24H18N120O77", "method": "Quenched from the melt with the learned potential PET-MAD, and partly relaxed in r²SCAN with the channel's inner planes held. The barriers use this stack's line-up, HSE06 edges for the channel, and dielectric-dependent PBE0 edges for the vibrating glass. The channel is two mirrored halves, whose backs are capped with hydrogen and face each other across a gap.", "check_against_measurements": {"summary": "Barriers for holes were compared with 18 photoemission values from three groups, mostly of simple oxides on GaN. A change of insulator within one group's values was 0.63 eV off, against 1.03 eV for predicting no change, but among the metal oxides alone it was hardly better than predicting no change. Barriers for electrons failed the same check (1.6 eV off, no better than no change), and oxynitrides, the interface's own dipole and the other properties are unchecked.", "properties": {"barrier for holes": {"bar": "missed, with an error in a change of 0.63 eV, where 0.5 was allowed and predicting no change gives 1.03", "least_change_taken_as_resolved": "0.65 eV"}}, "failed": {"barrier for electrons": "an error in a change of 1.63 eV, against a bar of 0.50 and 1.60 for predicting no change"}}, "known_limit": "Against 12 measured cases on GaN and SiC, ten of this method's conduction edges were within about 0.8 eV, as often high as low. MgO's was about 3 eV too low, and that of an oxide of Al and Ti 1.5 eV too high. So a change in the barrier for electrons between insulators was no better than predicting none.", "caveats": ["By our own rule, a cell is partly crystallised if its cations' strongest Bragg peak is over half a perfect crystal's. Glassy ones have 0.15 to 0.4 of it, and some lie between.", "The hybrid's gaps of these glasses can miss those of real films by about 2 eV either way. Silica's is 9.9 eV against a measured 8.9 (Afanas'ev and Stesmans, 2000), and MgO's barriers on GaN are 2.3 eV for holes and 0.1 for electrons, against a measured 1.2 and 2.8 (Supardan and colleagues, 2019)."], "quench_ps": 13.8, "partly_crystallised": false, "strongest_bragg_peak_of_the_cations": 0.228, "barriers_ev": {"electrons": 1.562, "holes": 1.292}, "r2scan_gap_at_one_k_point_ev": 1.883, "largest_force_left_ev_angstrom": 0.098, "structure_from_learned_potential": {"lattice_angstrom": [[9.567, 5.524, 0.0], [-9.567, 5.524, 0.0], [0.0, 0.0, 44.892]], "sites_fractional": [["Ga", 0.9954, 0.503, 0.6273], ["Ga", 0.1673, 0.8367, 0.6245], ["Ga", 0.9959, 0.0006, 0.6171], ["Ga", 0.1705, 0.3457, 0.6254], ["Ga", 0.3279, 0.6751, 0.6231], ["Ga", 0.3243, 0.1665, 0.6277], ["Ga", 0.4999, 0.5002, 0.6247], ["Ga", 0.653, 0.8255, 0.6236], ["Ga", 0.503, 0.0045, 0.6253], ["Ga", 0.6635, 0.3344, 0.6246], ["Ga", 0.8331, 0.6663, 0.6206], ["Ga", 0.8337, 0.173, 0.6261], ["N", 0.1569, 0.6662, 0.6098], ["N", 0.3342, 0.0061, 0.6116], ["N", 0.162, 0.171, 0.6109], ["N", 0.3382, 0.5093, 0.6103], ["N", 0.4968, 0.8379, 0.6089], ["N", 0.4936, 0.3306, 0.6114], ["N", 0.6648, 0.6661, 0.6094], ["N", 0.8261, 0.9992, 0.6125], ["N", 0.6684, 0.1705, 0.6105], ["N", 0.8298, 0.4974, 0.6096], ["N", 0.0007, 0.8371, 0.6091], ["N", 0.9997, 0.3378, 0.6117], ["Ga", 0.1646, 0.6658, 0.5669], ["Ga", 0.3341, 0.0014, 0.5679], ["Ga", 0.1688, 0.1695, 0.5666], ["Ga", 0.3346, 0.5016, 0.5671], ["Ga", 0.499, 0.834, 0.5663], ["Ga", 0.4993, 0.3328, 0.5676], ["Ga", 0.6656, 0.666, 0.5664], ["Ga", 0.8304, 0.0002, 0.5667], ["Ga", 0.6666, 0.167, 0.5673], ["Ga", 0.8333, 0.4983, 0.5667], ["Ga", 0.0009, 0.8326, 0.5655], ["Ga", 0.0001, 0.3345, 0.5679], ["N", 0.0, 0.5, 0.5529], ["N", 0.1667, 0.8333, 0.5529], ["N", 0.0, 0.0, 0.5529], ["N", 0.1667, 0.3333, 0.5529], ["N", 0.3333, 0.6667, 0.5529], ["N", 0.3333, 0.1667, 0.5529], ["N", 0.5, 0.5, 0.5529], ["N", 0.6667, 0.8333, 0.5529], ["N", 0.5, 0.0, 0.5529], ["N", 0.6667, 0.3333, 0.5529], ["N", 0.8333, 0.6667, 0.5529], ["N", 0.8333, 0.1667, 0.5529], ["Ga", 0.0, 0.5, 0.5093], ["Ga", 0.1667, 0.8333, 0.5093], ["Ga", 0.0, 0.0, 0.5093], ["Ga", 0.1667, 0.3333, 0.5093], ["Ga", 0.3333, 0.6667, 0.5093], ["Ga", 0.3333, 0.1667, 0.5093], ["Ga", 0.5, 0.5, 0.5093], ["Ga", 0.6667, 0.8333, 0.5093], ["Ga", 0.5, 0.0, 0.5093], ["Ga", 0.6667, 0.3333, 0.5093], ["Ga", 0.8333, 0.6667, 0.5093], ["Ga", 0.8333, 0.1667, 0.5093], ["N", 0.1667, 0.6667, 0.495], ["N", 0.3333, 1.0, 0.495], ["N", 0.1667, 0.1667, 0.495], ["N", 0.3333, 0.5, 0.495], ["N", 0.5, 0.8333, 0.495], ["N", 0.5, 0.3333, 0.495], ["N", 0.6667, 0.6667, 0.495], ["N", 0.8333, 1.0, 0.495], ["N", 0.6667, 0.1667, 0.495], ["N", 0.8333, 0.5, 0.495], ["N", 0.0, 0.8333, 0.495], ["N", 1.0, 0.3333, 0.495], ["Ga", 0.1667, 0.6667, 0.4514], ["Ga", 0.3333, 1.0, 0.4514], ["Ga", 0.1667, 0.1667, 0.4514], ["Ga", 0.3333, 0.5, 0.4514], ["Ga", 0.5, 0.8333, 0.4514], ["Ga", 0.5, 0.3333, 0.4514], ["Ga", 0.6667, 0.6667, 0.4514], ["Ga", 0.8333, 1.0, 0.4514], ["Ga", 0.6667, 0.1667, 0.4514], ["Ga", 0.8333, 0.5, 0.4514], ["Ga", 0.0, 0.8333, 0.4514], ["Ga", 1.0, 0.3333, 0.4514], ["N", 0.0, 0.5, 0.4372], ["N", 0.1667, 0.8333, 0.4372], ["N", 0.0, 0.0, 0.4372], ["N", 0.1667, 0.3333, 0.4372], ["N", 0.3333, 0.6667, 0.4372], ["N", 0.3333, 0.1667, 0.4372], ["N", 0.5, 0.5, 0.4372], ["N", 0.6667, 0.8333, 0.4372], ["N", 0.5, 0.0, 0.4372], ["N", 0.6667, 0.3333, 0.4372], ["N", 0.8333, 0.6667, 0.4372], ["N", 0.8333, 0.1667, 0.4372], ["Ga", 0.0, 0.5, 0.3936], ["Ga", 0.1667, 0.8333, 0.3936], ["Ga", 0.0, 0.0, 0.3936], ["Ga", 0.1667, 0.3333, 0.3936], ["Ga", 0.3333, 0.6667, 0.3936], ["Ga", 0.3333, 0.1667, 0.3936], ["Ga", 0.5, 0.5, 0.3936], ["Ga", 0.6667, 0.8333, 0.3936], ["Ga", 0.5, 0.0, 0.3936], ["Ga", 0.6667, 0.3333, 0.3936], ["Ga", 0.8333, 0.6667, 0.3936], ["Ga", 0.8333, 0.1667, 0.3936], ["N", 0.1667, 0.6667, 0.3793], ["N", 0.3333, 1.0, 0.3793], ["N", 0.1667, 0.1667, 0.3793], ["N", 0.3333, 0.5, 0.3793], ["N", 0.5, 0.8333, 0.3793], ["N", 0.5, 0.3333, 0.3793], ["N", 0.6667, 0.6667, 0.3793], ["N", 0.8333, 1.0, 0.3793], ["N", 0.6667, 0.1667, 0.3793], ["N", 0.8333, 0.5, 0.3793], ["N", 0.0, 0.8333, 0.3793], ["N", 1.0, 0.3333, 0.3793], ["H", 0.3333, 1.0, 0.3566], ["H", 0.1667, 0.1667, 0.3566], ["H", 0.3333, 0.5, 0.3566], ["H", 0.5, 0.8333, 0.3566], ["H", 0.6667, 0.6667, 0.3566], ["H", 0.6667, 0.1667, 0.3566], ["H", 0.8333, 0.5, 0.3566], ["H", 0.0, 0.8333, 0.3566], ["H", 1.0, 0.3333, 0.3566], ["Ga", 0.0049, 0.5015, 0.0019], ["Ga", 0.1687, 0.8348, 0.9986], ["Ga", 0.0007, 0.0019, 0.9976], ["Ga", 0.1689, 0.3289, 0.0032], ["Ga", 0.3346, 0.6628, 0.9994], ["Ga", 0.3399, 0.169, 0.9996], ["Ga", 0.506, 0.5011, 0.0021], ["Ga", 0.6677, 0.83, 0.9995], ["Ga", 0.5001, 0.9999, 0.9987], ["Ga", 0.6702, 0.3392, 0.0008], ["Ga", 0.8373, 0.6687, 0.0], ["Ga", 0.8294, 0.1644, 0.0006], ["N", 0.1717, 0.6701, 0.0143], ["N", 0.3355, 0.9987, 0.014], ["N", 0.1679, 0.1613, 0.0148], ["N", 0.3366, 0.4994, 0.015], ["N", 0.502, 0.8332, 0.013], ["N", 0.5035, 0.335, 0.0153], ["N", 0.6717, 0.6685, 0.0152], ["N", 0.8336, 0.9996, 0.0133], ["N", 0.6652, 0.1669, 0.014], ["N", 0.8381, 0.5035, 0.0148], ["N", 0.0027, 0.8365, 0.0132], ["N", 0.9983, 0.3295, 0.0146], ["Ga", 0.168, 0.6681, 0.0577], ["Ga", 0.3336, 0.9996, 0.0573], ["Ga", 0.1667, 0.1647, 0.0578], ["Ga", 0.3341, 0.5006, 0.0583], ["Ga", 0.5004, 0.8336, 0.0571], ["Ga", 0.5001, 0.333, 0.0582], ["Ga", 0.6678, 0.6673, 0.0582], ["Ga", 0.834, 0.9998, 0.0573], ["Ga", 0.666, 0.1663, 0.0577], ["Ga", 0.8338, 0.5007, 0.0581], ["Ga", 0.0009, 0.8342, 0.057], ["Ga", 0.9993, 0.3326, 0.0582], ["N", 0.0, 0.5, 0.0721], ["N", 0.1667, 0.8333, 0.0721], ["N", 0.0, 0.0, 0.0721], ["N", 0.1667, 0.3333, 0.0721], ["N", 0.3333, 0.6667, 0.0721], ["N", 0.3333, 0.1667, 0.0721], ["N", 0.5, 0.5, 0.0721], ["N", 0.6667, 0.8333, 0.0721], ["N", 0.5, 0.0, 0.0721], ["N", 0.6667, 0.3333, 0.0721], ["N", 0.8333, 0.6667, 0.0721], ["N", 0.8333, 0.1667, 0.0721], ["Ga", 0.0, 0.5, 0.1157], ["Ga", 0.1667, 0.8333, 0.1157], ["Ga", 0.0, 0.0, 0.1157], ["Ga", 0.1667, 0.3333, 0.1157], ["Ga", 0.3333, 0.6667, 0.1157], ["Ga", 0.3333, 0.1667, 0.1157], ["Ga", 0.5, 0.5, 0.1157], ["Ga", 0.6667, 0.8333, 0.1157], ["Ga", 0.5, 0.0, 0.1157], ["Ga", 0.6667, 0.3333, 0.1157], ["Ga", 0.8333, 0.6667, 0.1157], ["Ga", 0.8333, 0.1667, 0.1157], ["N", 0.1667, 0.6667, 0.13], ["N", 0.3333, 1.0, 0.13], ["N", 0.1667, 0.1667, 0.13], ["N", 0.3333, 0.5, 0.13], ["N", 0.5, 0.8333, 0.13], ["N", 0.5, 0.3333, 0.13], ["N", 0.6667, 0.6667, 0.13], ["N", 0.8333, 1.0, 0.13], ["N", 0.6667, 0.1667, 0.13], ["N", 0.8333, 0.5, 0.13], ["N", 0.0, 0.8333, 0.13], ["N", 1.0, 0.3333, 0.13], ["Ga", 0.1667, 0.6667, 0.1736], ["Ga", 0.3333, 1.0, 0.1736], ["Ga", 0.1667, 0.1667, 0.1736], ["Ga", 0.3333, 0.5, 0.1736], ["Ga", 0.5, 0.8333, 0.1736], ["Ga", 0.5, 0.3333, 0.1736], ["Ga", 0.6667, 0.6667, 0.1736], ["Ga", 0.8333, 1.0, 0.1736], ["Ga", 0.6667, 0.1667, 0.1736], ["Ga", 0.8333, 0.5, 0.1736], ["Ga", 0.0, 0.8333, 0.1736], ["Ga", 1.0, 0.3333, 0.1736], ["N", 0.0, 0.5, 0.1878], ["N", 0.1667, 0.8333, 0.1878], ["N", 0.0, 0.0, 0.1878], ["N", 0.1667, 0.3333, 0.1878], ["N", 0.3333, 0.6667, 0.1878], ["N", 0.3333, 0.1667, 0.1878], ["N", 0.5, 0.5, 0.1878], ["N", 0.6667, 0.8333, 0.1878], ["N", 0.5, 0.0, 0.1878], ["N", 0.6667, 0.3333, 0.1878], ["N", 0.8333, 0.6667, 0.1878], ["N", 0.8333, 0.1667, 0.1878], ["Ga", 0.0, 0.5, 0.2314], ["Ga", 0.1667, 0.8333, 0.2314], ["Ga", 0.0, 0.0, 0.2314], ["Ga", 0.1667, 0.3333, 0.2314], ["Ga", 0.3333, 0.6667, 0.2314], ["Ga", 0.3333, 0.1667, 0.2314], ["Ga", 0.5, 0.5, 0.2314], ["Ga", 0.6667, 0.8333, 0.2314], ["Ga", 0.5, 0.0, 0.2314], ["Ga", 0.6667, 0.3333, 0.2314], ["Ga", 0.8333, 0.6667, 0.2314], ["Ga", 0.8333, 0.1667, 0.2314], ["N", 0.1667, 0.6667, 0.2457], ["N", 0.3333, 1.0, 0.2457], ["N", 0.1667, 0.1667, 0.2457], ["N", 0.3333, 0.5, 0.2457], ["N", 0.5, 0.8333, 0.2457], ["N", 0.5, 0.3333, 0.2457], ["N", 0.6667, 0.6667, 0.2457], ["N", 0.8333, 1.0, 0.2457], ["N", 0.6667, 0.1667, 0.2457], ["N", 0.8333, 0.5, 0.2457], ["N", 0.0, 0.8333, 0.2457], ["N", 1.0, 0.3333, 0.2457], ["H", 0.3333, 1.0, 0.2684], ["H", 0.1667, 0.1667, 0.2684], ["H", 0.3333, 0.5, 0.2684], ["H", 0.5, 0.8333, 0.2684], ["H", 0.6667, 0.6667, 0.2684], ["H", 0.6667, 0.1667, 0.2684], ["H", 0.8333, 0.5, 0.2684], ["H", 0.0, 0.8333, 0.2684], ["H", 1.0, 0.3333, 0.2684], ["O", 0.3534, 0.1732, 0.9598], ["O", 0.6644, 0.0643, 0.8992], ["O", 0.109, 0.3397, 0.7625], ["Lu", 0.348, 0.7747, 0.807], ["Hf", 0.4582, 0.3377, 0.8875], ["Lu", 0.0111, 0.3291, 0.9386], ["O", 0.7886, 0.6025, 0.902], ["O", 0.8822, 0.1016, 0.7947], ["Lu", 0.1206, 0.5446, 0.7507], ["O", 0.3798, 0.0417, 0.7251], ["O", 0.1764, 0.438, 0.9065], ["O", 0.7101, 0.8078, 0.9007], ["Hf", 0.5632, 0.7655, 0.7536], ["Hf", 0.6858, 0.0348, 0.8141], ["O", 0.3268, 0.3149, 0.854], ["O", 0.7599, 0.945, 0.8418], ["O", 0.658, 0.3297, 0.6663], ["Lu", 0.0084, 0.7025, 0.6929], ["O", 0.5229, 0.564, 0.7775], ["O", 0.955, 0.1654, 0.9011], ["O", 0.0882, 0.1048, 0.8329], ["O", 0.5957, 0.4163, 0.8482], ["O", 0.9529, 0.7623, 0.8388], ["O", 0.6973, 0.1858, 0.782], ["Lu", 0.2232, 0.5897, 0.8739], ["O", 0.9872, 0.1222, 0.7248], ["O", 0.7293, 0.9531, 0.7399], ["Hf", 0.6518, 0.1895, 0.9359], ["Hf", 0.908, 0.9176, 0.7344], ["Hf", 0.3244, 0.4342, 0.7567], ["O", 0.3109, 0.7002, 0.6626], ["O", 0.561, 0.6172, 0.7217], ["O", 0.3908, 0.6305, 0.8391], ["Lu", 0.8549, 0.261, 0.8747], ["O", 0.119, 0.6872, 0.9003], ["O", 0.8506, 0.3587, 0.9134], ["Lu", 0.0778, 0.2851, 0.8088], ["Lu", 0.4839, 0.3095, 0.6927], ["Hf", 0.8102, 0.3251, 0.6912], ["O", 0.139, 0.7272, 0.7807], ["O", 0.6866, 0.348, 0.9601], ["O", 0.8098, 0.1562, 0.9572], ["Lu", 0.3287, 0.8108, 0.9335], ["Lu", 0.6964, 0.5568, 0.7567], ["Hf", 0.6768, 0.656, 0.934], ["O", 0.8086, 0.5424, 0.7936], ["O", 0.7887, 0.7952, 0.7704], ["O", 0.6192, 0.3542, 0.7314], ["O", 0.9954, 0.0084, 0.9556], ["O", 0.3412, 0.3079, 0.7266], ["O", 0.9275, 0.4012, 0.728], ["O", 0.3295, 0.9621, 0.9016], ["O", 0.8346, 0.1818, 0.6679], ["Lu", 0.1664, 0.2452, 0.6986], ["Lu", 0.3451, 0.8759, 0.6913], ["O", 0.5078, 0.91, 0.8433], ["O", 0.171, 0.8406, 0.9568], ["Lu", 0.9131, 0.9172, 0.8128], ["O", 0.2408, 0.4802, 0.7196], ["O", 0.866, 0.4797, 0.8483], ["O", 0.3712, 0.0016, 0.7819], ["O", 0.1657, 0.8465, 0.6647], ["Lu", 0.6777, 0.9762, 0.6936], ["Lu", 0.2905, 0.1332, 0.809], ["O", 0.1756, 0.7358, 0.7235], ["Hf", 0.7764, 0.602, 0.8592], ["Lu", 0.6902, 0.3401, 0.8148], ["Lu", 0.3364, 0.4705, 0.9376], ["Hf", 0.7034, 0.6839, 0.6863], ["O", 0.1791, 0.7104, 0.8398], ["O", 0.508, 0.0051, 0.9562], ["O", 0.3397, 0.6369, 0.7693], ["O", 0.103, 0.9789, 0.7804], ["Lu", 0.8709, 0.1957, 0.7512], ["Lu", 0.1523, 0.8648, 0.8703], ["O", 0.6875, 0.1562, 0.7202], ["O", 0.0851, 0.9979, 0.8894], ["O", 0.6055, 0.7776, 0.6632], ["O", 0.4155, 0.7508, 0.894], ["Hf", 0.0005, 0.6086, 0.8139], ["O", 0.8276, 0.673, 0.72], ["O", 0.6834, 0.8163, 0.9584], ["O", 0.6543, 0.6745, 0.8427], ["O", 0.3403, 0.6511, 0.9582], ["O", 0.5115, 0.5244, 0.9028], ["O", 0.0129, 0.4506, 0.7978], ["O", 0.4785, 0.8049, 0.7158], ["O", 0.2988, 0.1825, 0.668], ["Hf", 0.1246, 0.1934, 0.8762], ["O", 0.2045, 0.3869, 0.6645], ["O", 0.556, 0.8792, 0.7879], ["O", 0.526, 0.5182, 0.9609], ["O", 0.3413, 0.0433, 0.8462], ["O", 0.9614, 0.4992, 0.6682], ["Hf", 0.539, 0.1663, 0.7539], ["O", 0.8361, 0.6652, 0.9582], ["Lu", 0.8172, 0.9901, 0.9298], ["Lu", 0.3848, 0.5926, 0.6868], ["Hf", 0.5813, 0.7869, 0.8661], ["O", 0.6793, 0.1774, 0.8431], ["O", 0.8426, 0.6715, 0.6609], ["Hf", 0.202, 0.9019, 0.7533], ["O", 0.5258, 0.0038, 0.6655], ["O", 0.5205, 0.5016, 0.6671], ["O", 0.5546, 0.2283, 0.8981], ["O", 0.0566, 0.3309, 0.8537], ["O", 0.0214, 0.5016, 0.9613], ["O", 0.2767, 0.2476, 0.9091], ["O", 0.2886, 0.3318, 0.7967], ["Hf", 0.4926, 0.0443, 0.8737], ["Lu", 0.4638, 0.494, 0.8238], ["O", 0.0767, 0.9098, 0.7209], ["Lu", 0.1867, 0.0338, 0.9355], ["Lu", 0.9398, 0.5813, 0.9305], ["O", 0.1696, 0.3228, 0.9626], ["O", 0.8264, 0.8899, 0.693], ["O", 0.5082, 0.2781, 0.7882]]}, "structure_after_r2scan": {"lattice_angstrom": [[9.567, 5.524, 0.0], [-9.567, 5.524, 0.0], [0.0, 0.0, 44.892]], "sites_fractional": [["Ga", 0.9949, 0.5006, 0.6276], ["Ga", 0.167, 0.835, 0.6249], ["Ga", 0.9959, 0.9993, 0.618], ["Ga", 0.1703, 0.3438, 0.6257], ["Ga", 0.3276, 0.6732, 0.6234], ["Ga", 0.3242, 0.1644, 0.6279], ["Ga", 0.4998, 0.498, 0.6249], ["Ga", 0.6523, 0.823, 0.6238], ["Ga", 0.5033, 0.0029, 0.6256], ["Ga", 0.6638, 0.3328, 0.6249], ["Ga", 0.8333, 0.6646, 0.6208], ["Ga", 0.8334, 0.1709, 0.6265], ["N", 0.1567, 0.6645, 0.61], ["N", 0.3342, 0.0042, 0.6118], ["N", 0.1621, 0.1695, 0.6111], ["N", 0.3381, 0.5076, 0.6105], ["N", 0.4964, 0.8361, 0.609], ["N", 0.4939, 0.3289, 0.6115], ["N", 0.6647, 0.6641, 0.6094], ["N", 0.8258, 0.9973, 0.6125], ["N", 0.6686, 0.1691, 0.6107], ["N", 0.8299, 0.4959, 0.6097], ["N", 0.0008, 0.8359, 0.6093], ["N", 0.9995, 0.3358, 0.6118], ["Ga", 0.1645, 0.6656, 0.5672], ["Ga", 0.3343, 0.0012, 0.5681], ["Ga", 0.1686, 0.1692, 0.5669], ["Ga", 0.3347, 0.5017, 0.5673], ["Ga", 0.4989, 0.8339, 0.5666], ["Ga", 0.4994, 0.3326, 0.5678], ["Ga", 0.6655, 0.6657, 0.5665], ["Ga", 0.8304, 0.0001, 0.567], ["Ga", 0.6666, 0.1669, 0.5675], ["Ga", 0.8333, 0.4981, 0.5669], ["Ga", 0.001, 0.8327, 0.5659], ["Ga", 0.0001, 0.3345, 0.5681], ["N", 0.0, 0.5, 0.5529], ["N", 0.1667, 0.8333, 0.5529], ["N", 0.0, 0.0, 0.5529], ["N", 0.1667, 0.3333, 0.5529], ["N", 0.3333, 0.6667, 0.5529], ["N", 0.3333, 0.1667, 0.5529], ["N", 0.5, 0.5, 0.5529], ["N", 0.6667, 0.8333, 0.5529], ["N", 0.5, 0.0, 0.5529], ["N", 0.6667, 0.3333, 0.5529], ["N", 0.8333, 0.6667, 0.5529], ["N", 0.8333, 0.1667, 0.5529], ["Ga", 0.0, 0.5, 0.5093], ["Ga", 0.1667, 0.8333, 0.5093], ["Ga", 0.0, 0.0, 0.5093], ["Ga", 0.1667, 0.3333, 0.5093], ["Ga", 0.3333, 0.6667, 0.5093], ["Ga", 0.3333, 0.1667, 0.5093], ["Ga", 0.5, 0.5, 0.5093], ["Ga", 0.6667, 0.8333, 0.5093], ["Ga", 0.5, 0.0, 0.5093], ["Ga", 0.6667, 0.3333, 0.5093], ["Ga", 0.8333, 0.6667, 0.5093], ["Ga", 0.8333, 0.1667, 0.5093], ["N", 0.1667, 0.6667, 0.495], ["N", 0.3333, 1.0, 0.495], ["N", 0.1667, 0.1667, 0.495], ["N", 0.3333, 0.5, 0.495], ["N", 0.5, 0.8333, 0.495], ["N", 0.5, 0.3333, 0.495], ["N", 0.6667, 0.6667, 0.495], ["N", 0.8333, 1.0, 0.495], ["N", 0.6667, 0.1667, 0.495], ["N", 0.8333, 0.5, 0.495], ["N", 0.0, 0.8333, 0.495], ["N", 1.0, 0.3333, 0.495], ["Ga", 0.1667, 0.6667, 0.4514], ["Ga", 0.3333, 1.0, 0.4514], ["Ga", 0.1667, 0.1667, 0.4514], ["Ga", 0.3333, 0.5, 0.4514], ["Ga", 0.5, 0.8333, 0.4514], ["Ga", 0.5, 0.3333, 0.4514], ["Ga", 0.6667, 0.6667, 0.4514], ["Ga", 0.8333, 1.0, 0.4514], ["Ga", 0.6667, 0.1667, 0.4514], ["Ga", 0.8333, 0.5, 0.4514], ["Ga", 0.0, 0.8333, 0.4514], ["Ga", 1.0, 0.3333, 0.4514], ["N", 0.0, 0.5, 0.4372], ["N", 0.1667, 0.8333, 0.4372], ["N", 0.0, 0.0, 0.4372], ["N", 0.1667, 0.3333, 0.4372], ["N", 0.3333, 0.6667, 0.4372], ["N", 0.3333, 0.1667, 0.4372], ["N", 0.5, 0.5, 0.4372], ["N", 0.6667, 0.8333, 0.4372], ["N", 0.5, 0.0, 0.4372], ["N", 0.6667, 0.3333, 0.4372], ["N", 0.8333, 0.6667, 0.4372], ["N", 0.8333, 0.1667, 0.4372], ["Ga", 0.0, 0.5, 0.3936], ["Ga", 0.1667, 0.8333, 0.3936], ["Ga", 0.0, 0.0, 0.3936], ["Ga", 0.1667, 0.3333, 0.3936], ["Ga", 0.3333, 0.6667, 0.3936], ["Ga", 0.3333, 0.1667, 0.3936], ["Ga", 0.5, 0.5, 0.3936], ["Ga", 0.6667, 0.8333, 0.3936], ["Ga", 0.5, 0.0, 0.3936], ["Ga", 0.6667, 0.3333, 0.3936], ["Ga", 0.8333, 0.6667, 0.3936], ["Ga", 0.8333, 0.1667, 0.3936], ["N", 0.1667, 0.6667, 0.3793], ["N", 0.3333, 1.0, 0.3793], ["N", 0.1667, 0.1667, 0.3793], ["N", 0.3333, 0.5, 0.3793], ["N", 0.5, 0.8333, 0.3793], ["N", 0.5, 0.3333, 0.3793], ["N", 0.6667, 0.6667, 0.3793], ["N", 0.8333, 1.0, 0.3793], ["N", 0.6667, 0.1667, 0.3793], ["N", 0.8333, 0.5, 0.3793], ["N", 0.0, 0.8333, 0.3793], ["N", 1.0, 0.3333, 0.3793], ["H", 0.3333, 1.0, 0.3566], ["H", 0.1667, 0.1667, 0.3566], ["H", 0.3333, 0.5, 0.3566], ["H", 0.5, 0.8333, 0.3566], ["H", 0.6667, 0.6667, 0.3566], ["H", 0.6667, 0.1667, 0.3566], ["H", 0.8333, 0.5, 0.3566], ["H", 0.0, 0.8333, 0.3566], ["H", 1.0, 0.3333, 0.3566], ["Ga", 0.0046, 0.5006, 0.0022], ["Ga", 0.1687, 0.8338, 0.9985], ["Ga", 0.0009, 0.0015, 0.9977], ["Ga", 0.1702, 0.3292, 0.0031], ["Ga", 0.3354, 0.663, 0.9999], ["Ga", 0.3389, 0.1676, 0.0], ["Ga", 0.5063, 0.5012, 0.0022], ["Ga", 0.6688, 0.8293, 0.9997], ["Ga", 0.5003, 0.9994, 0.9988], ["Ga", 0.6694, 0.3377, 0.0011], ["Ga", 0.8373, 0.6674, 0.0003], ["Ga", 0.8294, 0.1633, 0.0006], ["N", 0.1717, 0.6692, 0.0144], ["N", 0.3354, 0.9972, 0.0142], ["N", 0.1677, 0.1612, 0.0149], ["N", 0.3374, 0.4995, 0.0153], ["N", 0.5033, 0.8333, 0.0132], ["N", 0.5031, 0.3344, 0.0154], ["N", 0.6724, 0.6679, 0.0154], ["N", 0.8342, 0.9993, 0.0135], ["N", 0.6656, 0.1661, 0.0142], ["N", 0.8378, 0.5022, 0.015], ["N", 0.0031, 0.8358, 0.0132], ["N", 0.9989, 0.3287, 0.0146], ["Ga", 0.168, 0.6682, 0.0576], ["Ga", 0.3336, 0.9993, 0.0573], ["Ga", 0.1665, 0.1647, 0.0578], ["Ga", 0.3341, 0.5005, 0.0583], ["Ga", 0.5006, 0.8338, 0.0571], ["Ga", 0.4999, 0.333, 0.0582], ["Ga", 0.6678, 0.6672, 0.0582], ["Ga", 0.834, 0.9998, 0.0573], ["Ga", 0.6659, 0.1661, 0.0577], ["Ga", 0.8336, 0.5006, 0.0581], ["Ga", 0.0009, 0.8343, 0.057], ["Ga", 0.9993, 0.3324, 0.0581], ["N", 0.0, 0.5, 0.0721], ["N", 0.1667, 0.8333, 0.0721], ["N", 0.0, 0.0, 0.0721], ["N", 0.1667, 0.3333, 0.0721], ["N", 0.3333, 0.6667, 0.0721], ["N", 0.3333, 0.1667, 0.0721], ["N", 0.5, 0.5, 0.0721], ["N", 0.6667, 0.8333, 0.0721], ["N", 0.5, 0.0, 0.0721], ["N", 0.6667, 0.3333, 0.0721], ["N", 0.8333, 0.6667, 0.0721], ["N", 0.8333, 0.1667, 0.0721], ["Ga", 0.0, 0.5, 0.1157], ["Ga", 0.1667, 0.8333, 0.1157], ["Ga", 0.0, 0.0, 0.1157], ["Ga", 0.1667, 0.3333, 0.1157], ["Ga", 0.3333, 0.6667, 0.1157], ["Ga", 0.3333, 0.1667, 0.1157], ["Ga", 0.5, 0.5, 0.1157], ["Ga", 0.6667, 0.8333, 0.1157], ["Ga", 0.5, 0.0, 0.1157], ["Ga", 0.6667, 0.3333, 0.1157], ["Ga", 0.8333, 0.6667, 0.1157], ["Ga", 0.8333, 0.1667, 0.1157], ["N", 0.1667, 0.6667, 0.13], ["N", 0.3333, 1.0, 0.13], ["N", 0.1667, 0.1667, 0.13], ["N", 0.3333, 0.5, 0.13], ["N", 0.5, 0.8333, 0.13], ["N", 0.5, 0.3333, 0.13], ["N", 0.6667, 0.6667, 0.13], ["N", 0.8333, 1.0, 0.13], ["N", 0.6667, 0.1667, 0.13], ["N", 0.8333, 0.5, 0.13], ["N", 0.0, 0.8333, 0.13], ["N", 1.0, 0.3333, 0.13], ["Ga", 0.1667, 0.6667, 0.1736], ["Ga", 0.3333, 1.0, 0.1736], ["Ga", 0.1667, 0.1667, 0.1736], ["Ga", 0.3333, 0.5, 0.1736], ["Ga", 0.5, 0.8333, 0.1736], ["Ga", 0.5, 0.3333, 0.1736], ["Ga", 0.6667, 0.6667, 0.1736], ["Ga", 0.8333, 1.0, 0.1736], ["Ga", 0.6667, 0.1667, 0.1736], ["Ga", 0.8333, 0.5, 0.1736], ["Ga", 0.0, 0.8333, 0.1736], ["Ga", 1.0, 0.3333, 0.1736], ["N", 0.0, 0.5, 0.1878], ["N", 0.1667, 0.8333, 0.1878], ["N", 0.0, 0.0, 0.1878], ["N", 0.1667, 0.3333, 0.1878], ["N", 0.3333, 0.6667, 0.1878], ["N", 0.3333, 0.1667, 0.1878], ["N", 0.5, 0.5, 0.1878], ["N", 0.6667, 0.8333, 0.1878], ["N", 0.5, 0.0, 0.1878], ["N", 0.6667, 0.3333, 0.1878], ["N", 0.8333, 0.6667, 0.1878], ["N", 0.8333, 0.1667, 0.1878], ["Ga", 0.0, 0.5, 0.2314], ["Ga", 0.1667, 0.8333, 0.2314], ["Ga", 0.0, 0.0, 0.2314], ["Ga", 0.1667, 0.3333, 0.2314], ["Ga", 0.3333, 0.6667, 0.2314], ["Ga", 0.3333, 0.1667, 0.2314], ["Ga", 0.5, 0.5, 0.2314], ["Ga", 0.6667, 0.8333, 0.2314], ["Ga", 0.5, 0.0, 0.2314], ["Ga", 0.6667, 0.3333, 0.2314], ["Ga", 0.8333, 0.6667, 0.2314], ["Ga", 0.8333, 0.1667, 0.2314], ["N", 0.1667, 0.6667, 0.2457], ["N", 0.3333, 1.0, 0.2457], ["N", 0.1667, 0.1667, 0.2457], ["N", 0.3333, 0.5, 0.2457], ["N", 0.5, 0.8333, 0.2457], ["N", 0.5, 0.3333, 0.2457], ["N", 0.6667, 0.6667, 0.2457], ["N", 0.8333, 1.0, 0.2457], ["N", 0.6667, 0.1667, 0.2457], ["N", 0.8333, 0.5, 0.2457], ["N", 0.0, 0.8333, 0.2457], ["N", 1.0, 0.3333, 0.2457], ["H", 0.3333, 1.0, 0.2684], ["H", 0.1667, 0.1667, 0.2684], ["H", 0.3333, 0.5, 0.2684], ["H", 0.5, 0.8333, 0.2684], ["H", 0.6667, 0.6667, 0.2684], ["H", 0.6667, 0.1667, 0.2684], ["H", 0.8333, 0.5, 0.2684], ["H", 0.0, 0.8333, 0.2684], ["H", 1.0, 0.3333, 0.2684], ["O", 0.3505, 0.1658, 0.9605], ["O", 0.6661, 0.0626, 0.8994], ["O", 0.1082, 0.3338, 0.7628], ["Lu", 0.3489, 0.7723, 0.8065], ["Hf", 0.4565, 0.3335, 0.8871], ["Lu", 0.0128, 0.3284, 0.9387], ["O", 0.7965, 0.6074, 0.9019], ["O", 0.8832, 0.0963, 0.795], ["Lu", 0.1198, 0.5378, 0.7508], ["O", 0.3789, 0.0355, 0.7255], ["O", 0.1769, 0.4412, 0.9072], ["O", 0.7075, 0.8053, 0.9011], ["Hf", 0.5611, 0.7593, 0.7535], ["Hf", 0.6874, 0.0295, 0.8143], ["O", 0.3248, 0.3149, 0.8543], ["O", 0.7615, 0.9408, 0.8422], ["O", 0.6577, 0.3258, 0.6665], ["Lu", 0.0073, 0.6947, 0.693], ["O", 0.5238, 0.5577, 0.7775], ["O", 0.9579, 0.1658, 0.9011], ["O", 0.0887, 0.0994, 0.8329], ["O", 0.5954, 0.4107, 0.8481], ["O", 0.9532, 0.7571, 0.8389], ["O", 0.6962, 0.1782, 0.782], ["Lu", 0.2229, 0.586, 0.8732], ["O", 0.9884, 0.1152, 0.7254], ["O", 0.7294, 0.9464, 0.7402], ["Hf", 0.6524, 0.1893, 0.9358], ["Hf", 0.9074, 0.91, 0.7343], ["Hf", 0.3243, 0.4279, 0.7572], ["O", 0.3109, 0.6951, 0.663], ["O", 0.5622, 0.6136, 0.7216], ["O", 0.3916, 0.6279, 0.8391], ["Lu", 0.8588, 0.265, 0.8745], ["O", 0.1247, 0.6892, 0.9001], ["O", 0.8528, 0.3602, 0.9137], ["Lu", 0.0783, 0.28, 0.8092], ["Lu", 0.4835, 0.3053, 0.6928], ["Hf", 0.8077, 0.3183, 0.6917], ["O", 0.1388, 0.7204, 0.7805], ["O", 0.6819, 0.3423, 0.9606], ["O", 0.8106, 0.1548, 0.9577], ["Lu", 0.3329, 0.811, 0.9333], ["Lu", 0.697, 0.5517, 0.7565], ["Hf", 0.6804, 0.6554, 0.9342], ["O", 0.8092, 0.5364, 0.7932], ["O", 0.7925, 0.789, 0.7707], ["O", 0.6225, 0.3478, 0.7309], ["O", 0.9969, 0.0092, 0.9559], ["O", 0.342, 0.3016, 0.7272], ["O", 0.9266, 0.3951, 0.7282], ["O", 0.3341, 0.9609, 0.9014], ["O", 0.8336, 0.176, 0.6683], ["Lu", 0.1666, 0.2413, 0.6994], ["Lu", 0.3442, 0.871, 0.6915], ["O", 0.5082, 0.9079, 0.8435], ["O", 0.1699, 0.8356, 0.9567], ["Lu", 0.9135, 0.9113, 0.8128], ["O", 0.2411, 0.4727, 0.72], ["O", 0.8671, 0.4744, 0.8485], ["O", 0.3718, 0.9906, 0.7825], ["O", 0.1643, 0.8422, 0.6651], ["Lu", 0.6773, 0.9701, 0.6938], ["Lu", 0.2905, 0.1273, 0.8085], ["O", 0.175, 0.7286, 0.7234], ["Hf", 0.7777, 0.5972, 0.8594], ["Lu", 0.6901, 0.3347, 0.8144], ["Lu", 0.3403, 0.4759, 0.937], ["Hf", 0.7036, 0.6799, 0.6861], ["O", 0.18, 0.7092, 0.8395], ["O", 0.5089, 0.0043, 0.9566], ["O", 0.3405, 0.6309, 0.7693], ["O", 0.1053, 0.9717, 0.7811], ["Lu", 0.8717, 0.1892, 0.7514], ["Lu", 0.1562, 0.8637, 0.8697], ["O", 0.6878, 0.1489, 0.7204], ["O", 0.0852, 0.9932, 0.8896], ["O", 0.6054, 0.7736, 0.6633], ["O", 0.4155, 0.7407, 0.8946], ["Hf", 0.0008, 0.6035, 0.8138], ["O", 0.8269, 0.6669, 0.7196], ["O", 0.6888, 0.8164, 0.9589], ["O", 0.6542, 0.669, 0.8438], ["O", 0.3424, 0.6527, 0.9589], ["O", 0.5149, 0.5186, 0.9033], ["O", 0.0139, 0.4451, 0.7985], ["O", 0.4771, 0.8007, 0.716], ["O", 0.2989, 0.1777, 0.6683], ["Hf", 0.1249, 0.188, 0.8761], ["O", 0.2048, 0.3819, 0.6648], ["O", 0.5598, 0.8703, 0.7888], ["O", 0.5278, 0.5214, 0.9614], ["O", 0.3443, 0.0468, 0.8467], ["O", 0.9604, 0.4925, 0.6684], ["Hf", 0.5401, 0.1598, 0.7536], ["O", 0.8372, 0.6617, 0.9588], ["Lu", 0.8157, 0.9895, 0.9291], ["Lu", 0.3839, 0.5863, 0.6869], ["Hf", 0.5816, 0.7833, 0.8661], ["O", 0.6829, 0.1749, 0.8431], ["O", 0.8424, 0.6668, 0.6609], ["Hf", 0.2024, 0.8951, 0.7535], ["O", 0.5251, 0.0004, 0.6658], ["O", 0.5191, 0.4971, 0.6672], ["O", 0.5554, 0.2276, 0.8984], ["O", 0.0614, 0.332, 0.854], ["O", 0.0182, 0.4983, 0.9618], ["O", 0.2758, 0.243, 0.9092], ["O", 0.2896, 0.3261, 0.797], ["Hf", 0.4969, 0.046, 0.8735], ["Lu", 0.4641, 0.4911, 0.8241], ["O", 0.0755, 0.9014, 0.7213], ["Lu", 0.1856, 0.0306, 0.9353], ["Lu", 0.9475, 0.5863, 0.9303], ["O", 0.1756, 0.3287, 0.9628], ["O", 0.8267, 0.8855, 0.6929], ["O", 0.5073, 0.2696, 0.7876]]}, "definitions": "The barrier for holes is the channel's valence edge less the insulator's, and that for electrons is the insulator's conduction edge less the channel's. By our own rule, the glass's valence edge passes over one filled level for every 20 anions, which in oxides usually puts it 0.2 to 0.7 eV under the highest, and with nitrogen can put it further. Its conduction edge passes over up to as many empty levels that are spread over fewer than ten atoms.", "run_times": ["r²SCAN and HSE06 on the channel's crystal (4 atoms): 11 s on 16 vCPUs (Intel Xeon).", "melt, quench and vibrations of the glass with PET-MAD, 6 runs (100 atoms): 802 to 2,459 s each on 4 vCPUs (AMD EPYC, Intel Xeon).", "r²SCAN relaxation of the glass in the DFT code, 6 runs (100 atoms): 133 to 965 s each on 16 vCPUs (AMD EPYC, Intel Xeon).", "levels of the glass in the DFT code, once with HSE06 and twice with dielectric-dependent PBE0, 6 runs (100 atoms): 491 to 914 s each on 16 vCPUs (AMD EPYC).", "melt and quench of the insulator on the channel with PET-MAD, 10 runs (285 atoms): 1,176 to 3,725 s each on 16 vCPUs (AMD EPYC, Intel Xeon).", "r²SCAN relaxation of the stack in the DFT code, 10 runs (375 atoms): 430 to 641 s each on 16 vCPUs (AMD EPYC, Intel Xeon)."]}